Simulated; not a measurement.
{"formula": "Mn3Ir4Al", "space_group": "Pmmm", "property": "altermagnetism and spin splitting", "method": {"name": "r²SCAN", "program": "dft", "known_error": "Its classing of a given order agreed with a second analysis for all 137 antiferromagnets in our tests, so it is as sure as the calculated order and structure."}, "notes": ["These values belong to the calculated collinear order, which may well not be the real one, and another order would have others.", "The values leave out spin–orbit coupling.", "The remaining notes are on the crystal's structure and ground state.", "r²SCAN can give a metal moments that are too large, or that the real one lacks, and can choose the wrong order.", "r²SCAN's large moments on Mn made several metals' volumes over 5% too large in our tests."], "caution": "The crystal's structure or ground state is in some doubt; see the notes after the results.", "values": {"is_altermagnet": false, "largest_spin_moment_within_a_sphere_μB": 3.79}, "structure": {"cell": {"a": 3.042, "b": 4.258, "c": 8.534}, "sites": [["Mn", "1a", 0, 0, 0], ["Mn", "2r", 0, 0.5, 0.2488], ["Ir", "1f", 0.5, 0.5, 0], ["Ir", "1h", 0.5, 0.5, 0.5], ["Ir", "2s", 0.5, 0, 0.2566], ["Al", "1c", 0, 0, 0.5]], "relaxed_in": "r²SCAN", "starting_structure": "a calculated one from the Alexandria database"}, "ground_state": {"method": "r²SCAN", "program": "dft", "energy_above_hull_meV_per_atom": 41, "magnetic_order": "antiferromagnetic"}, "notes_on_the_results": {"notes": ["In the calculated order, spins are parallel out to 4.26 Å, and opposed in all of the Mn2–Mn2 pairs at 4.29 Å and in none at 5.23 Å. An element's sites are numbered as they come in the structure. The real crystal's pattern can be another.", "It isn't an altermagnet, since a translation takes one spin's atoms to the other's, which makes the two spins' bands the same at every k-point. None of the orders that were searched is one.", "The remaining notes are on the crystal's structure and ground state.", "The crystal's relaxation moved far from the starting structure."]}}